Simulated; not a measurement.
{"formula": "Ag3IF2", "space_group": "C2/m", "property": "refractive index and optical absorption", "method": {"name": "r²SCAN by independent particles, moved to HSE06's gap, without excitons, local fields, phonons or spin–orbit coupling", "program": "dft", "known_error": "In our tests on 54 crystals with direct gaps over 1.2 eV, it missed the refractive index measured below the gap by 3% on average, while Abbe numbers were about a quarter too high, and absorption near the edge was often only half the measured."}, "notes": ["If p, d or f levels of I form a band edge, spin–orbit coupling mixes them, which can brighten a weak or forbidden transition, though not one that parity forbids, and can shrink the spread between polarisations.", "The onsets share the error of HSE06's gap. In our tests on 80 compounds of Cu or Ag, HSE06 missed the measured gap by 0.35 eV on average, and was usually too narrow.", "The remaining notes are on the crystal's structure and ground state.", "r²SCAN puts Cu's and Ag's filled d levels too high, so such a compound's gap is typically 1 to 2 eV too narrow, and can close."], "caution": "Some of these results are doubtful; see the notes after them.", "values": {"refractive_index_at_long_wavelengths": 2.09, "electronic_permittivity": 4.35, "refractive_index_at_589_nm": 2.26, "refractive_index_at_589_nm_by_polarisation": {"nearly perpendicular to the ab plane": 2.22, "along b": 2.24, "at 4° from a": 2.31}, "birefringence_at_long_wavelengths": 0.1, "birefringence_at_589_nm": 0.095, "abbe_number": null, "onset_of_direct_absorption_at_1_per_μm_eV": 2.24, "onset_above_band_gap_eV": 0.2, "onset_of_direct_absorption_at_10_per_μm_eV": 3.55, "direct_absorption_at_589_nm_per_μm": 0, "efficiency_of_an_ideal_solar_cell_0.5_μm_thick_by_direct_absorption_percent": 16.2}, "structure": {"cell": {"a": 16.499, "b": 4.554, "c": 7.215, "beta": 108.25}, "sites": [["Ag", "4i", 0.0472, 0, 0.3684], ["Ag", "4i", 0.2859, 0, 0.6643], ["Ag", "4i", 0.4062, 0, 0.039], ["I", "4i", 0.1369, 0, 0.791], ["F", "4i", 0.1841, 0, 0.3352], ["F", "4i", 0.4448, 0, 0.7581]], "relaxed_in": "r²SCAN", "starting_structure": "a calculated one from the Alexandria database"}, "ground_state": {"method": "r²SCAN", "program": "dft", "energy_above_hull_meV_per_atom": 32, "magnetic_order": "none"}, "notes_on_the_results": {"notes": ["Every transition is moved up by 0.87 eV, which makes the least direct gap 2.13 eV, as in HSE06. The band gap in HSE06 is 2.04 eV, and without phonons nothing is absorbed between the two.", "The transition across r²SCAN's least direct gap, at Γ, is weak: its Kane energy 2|p|²/m is 0.71 eV, as a mean over polarisations. That is summed over the 2 transitions within about 0.03 eV of the lowest. The first transition at that point whose mean Kane energy is 1 eV or more lies 2.13 eV higher.", "Some polarisation reaches 1 per μm at 2.16 eV, and at 2.47 eV all of them do, a spread of 0.31 eV. The first polarisation lies along b and the last at 35° from a, 90° apart.", "Up to 9 eV, the mean ε₂, smoothed by 0.1 eV, has peaks of 4.0 at 5.9 eV and 4.0 at 7.9 eV.", "The mean index rises by 0.1236 from 656 to 486 nm, for an Abbe number of 10.2, which doesn't count, since the crystal absorbs at or near those wavelengths.", "Sunlight (AM1.5G) offers 13.8 mA/cm² above the band gap of 2.04 eV, of which a film 500 nm thick on a mirror, with no reflection at its front, absorbs 10.2 by direct transitions. With only the radiative loss of a perfect absorber with that gap, a film's efficiency would be 16.2%.", "Spin–orbit coupling, which is left out, narrows the least direct gap by 0.14 eV, and may move the onsets by as much. The absorption at 589 nm could then be much stronger."]}, "run_times": {"this_property": ["HSE06 single point with band energies (12 atoms, 72 k-points, bands at 4 k-points): 63 s on 16 vCPUs (Intel Xeon).", "r²SCAN single point with independent-particle optics (12 atoms, 64 k-points, 32-point k-mesh for the optics, 137 bands, k·p interpolation between the k-points): 1.9 min on 4 vCPUs (Intel Xeon).", "r²SCAN single point with independent-particle optics (12 atoms, 64 k-points, 1 k-point for the optics, 18 empty bands): 23 s on 4 vCPUs (Intel Xeon).", "Together these used 26 vCPU-minutes."]}}